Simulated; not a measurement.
{"formula": "Si2ON2", "space_group": "Cmc2_1", "property": "the elastic constants, and the bulk, shear and Young's moduli, in a hybrid", "method": {"name": "small strains in a hybrid, starting from the crystal as relaxed in B3LYP", "program": "dft", "run_in": "B3LYP", "as_run": ["The DFT code strained the relaxed crystal in B3LYP. Its stresses are corrected for a coarse k-mesh by runs of r²SCAN."], "in_general": "The crystal is strained slightly along each independent direction, in the hybrid that relaxed it and its own magnetic order. Each cell's atoms are relaxed on a coarse k-mesh, and r²SCAN's change of stress on a fine one corrects for that, except in a magnetic or correlated insulator, or where a strain nearly closes r²SCAN's gap. The moduli are Hill's means at 0 K. The DFT code relaxes the crystal and each strained cell's atoms, and gives the stresses. Our own scripts combine them and fit the constants."}, "notes": ["The DFT code strained the relaxed crystal in B3LYP. Its stresses are corrected for a coarse k-mesh by runs of r²SCAN."], "structure": {"cell": {"a": 8.915, "b": 5.536, "c": 4.888}, "sites": [["Si", "8b", 0.1778, 0.1491, 0], ["O", "4a", 0, 0.2018, 0.0444], ["N", "8b", 0.2218, 0.1228, 0.6575]], "relaxed_in": "B3LYP", "starting_structure": "a measured one from the Crystallography Open Database"}, "values": {"bulk_modulus_in_GPa": 155, "shear_modulus_in_GPa": 104, "Young's_modulus_in_GPa": 254}, "notes_on_the_results": {"notes": ["Elastic constants in GPa (atoms relaxed under strains of about 1%, x along a and y in the plane of a and b): C₁₁ = 347, C₁₂ = 102, C₁₃ = 66.6, C₂₂ = 279, C₂₃ = 43.8, C₃₃ = 352, C₄₄ = 146, C₅₅ = 65.7, C₆₆ = 79.9.", "A polycrystal, by Hill's mean: bulk modulus 155 GPa, shear modulus 104 GPa, Young's modulus 254 GPa, Poisson's ratio 0.23.", "Held at B3LYP's lattice and not its own, and with its atoms relaxed, r²SCAN gives a bulk modulus of 145 GPa and a shear modulus of 102 GPa."]}, "run_times": {"this_calculation": ["r²SCAN relaxation in a fixed cell for the elastic constants (10 atoms, 160 k-points, 5 steps): 11 s on 4 vCPUs (AMD EPYC).", "r²SCAN relaxation in a fixed cell for the elastic constants, 6 runs (10 atoms, 160 k-points): from 7 s (4 steps) to 10 s (5 steps) on 16 vCPUs, summing to 49 s.", "B3LYP relaxation in a fixed cell for the elastic constants, 6 runs (10 atoms, 36 k-points): from 8 s (3 steps) to 22 s (4 steps) on 16 vCPUs, summing to 83 s.", "r²SCAN single point for the elastic constants, 12 runs (10 atoms): from 5 s (36 k-points) to 9 s (160 k-points) on 4 vCPUs (AMD EPYC), summing to 81 s.", "Together these used 41 vCPU-minutes."]}}